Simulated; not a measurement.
{"formula": "Ag7Al", "space_group": "P4/mmm", "property": "Bader charges", "method": {"name": "r²SCAN, with Bader's analysis of the density", "program": "our DFT code", "known_error": "In our tests on over 100 crystals, our DFT code's and VASP's mean charges of an element differed by 0.01 e in the median, and by about 0.3 e at most, in perchlorates, where our DFT code's match a calculation with all the electrons."}, "notes": ["Sites are numbered by element in the order of the structure's list, and are given only where an element's atoms differ by 0.05 e or more.", "A Bader charge is not an oxidation state: in a salt it's usually smaller, and in an alloy it also counts how the atoms share the space.", "Our own script averages the atoms' charges, and gives any maximum of the density on a bond between two like atoms of a non-metal or metalloid to those atoms.", "Electrons between the atoms, as in an electride, count as an atom's unless the density has a maximum there."], "values": {"mean_charges_e": {"Ag": -0.15, "Al": 1.02}, "charges_of_unlike_sites_e": {"Ag1": -0.01, "Ag2": -0.29, "Ag3": -0.02, "Ag4": -0.18}, "mean_basin_volumes_Å3": {"Ag": 17.7, "Al": 11.9}}, "structure": {"cell": {"a": 4.091, "c": 8.112}, "sites": [["Ag", "1a", 0, 0, 0], ["Ag", "1b", 0, 0, 0.5], ["Ag", "1c", 0.5, 0.5, 0], ["Ag", "4i", 0, 0.5, 0.2556], ["Al", "1d", 0.5, 0.5, 0.5]], "relaxed_in": "r²SCAN", "starting_structure": "a calculated one from the Alexandria database"}, "ground_state": {"method": "r²SCAN", "program": "our DFT code", "energy_above_hull_meV_per_atom": 25, "magnetic_order": "none"}, "run_times": {"this_property": ["Our DFT code, r²SCAN single point with Bader charges (8 atoms, 648 k-points): 30 s on 4 vCPUs (Intel Xeon)."]}}